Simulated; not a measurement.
{"formula": "Rh5Si3", "space_group": "Pbam", "property": "relaxed structure and formation energy", "method": {"name": "r²SCAN", "program": "dft", "known_error": "On alloys and other crystals with few anions or none in our tests, it missed measured formation enthalpies by 0.05 eV per atom and volumes by 1.5% on average. Its competing phases and elements may have used one too. Put on one zero, their energies agreed within 0.13 meV per atom in nine of ten, but about one magnetic run in fifty ended in another state."}, "notes": ["A learned potential took the relaxation's first steps, and DFT finished it. No distortion of lower symmetry was looked for, except any that an order of spins or orbitals brings, so the crystal may be unstable against one.", "The hull is built from a list of measured and predicted phases of these elements, in the same method. Most of those were relaxed by a learned potential and then loosely by DFT, which in a few left the potential's cell as it was.", "In our tests the cohesive energies of 22 transition metals missed by 0.4 eV per atom on average, and a compound carries its elements' errors in proportion.", "The states at the Fermi level are averaged over about 0.1 eV.", "A label such as Rh1 counts that element's sites, in the structure's order.", "The formation energy is relative to fcc Rh and diamond Si.", "Our list of phases has no other structure of this formula, so none was compared."], "structure": {"cell": {"a": 5.347, "b": 10.217, "c": 3.868}, "sites": [["Rh", "2a", 0, 0, 0], ["Rh", "4g", 0.1605, 0.2875, 0], ["Rh", "4h", 0.1662, 0.6074, 0.5], ["Si", "2c", 0, 0.5, 0], ["Si", "4h", 0.094, 0.8447, 0.5]], "relaxed_in": "r²SCAN", "before_relaxation": {"source": "a calculated one from the Materials Project", "space_group": "Pbam", "cell": {"a": 5.35, "b": 10.234, "c": 3.87}, "sites": [["Rh", "2a", 0, 0, 0], ["Rh", "4g", 0.1603, 0.2876, 0], ["Rh", "4h", 0.1665, 0.6074, 0.5], ["Si", "2c", 0, 0.5, 0], ["Si", "4h", 0.0938, 0.8444, 0.5]]}}, "values": {"formation_energy_eV_per_atom": -0.775, "energy_above_hull_meV_per_atom": 42, "cohesive_energy_eV_per_atom": 5.93, "band_gap_eV": 0.0, "states_at_fermi_level_per_eV_per_atom": 0.51, "unenhanced_sommerfeld_coefficient_mJ_per_K2_per_mol_of_atoms": 1.2, "density_g_per_cm3": 9.41, "volume_Å3_per_atom": 13.21, "magnetic_order": "none", "dimensions_of_bonding": 3, "is_polar": false, "nearest_neighbours_Å": {"Rh–Si": 2.33}, "neighbours": {"Rh1": "6 Si (4 at 2.55 and 2 at 2.67 Å) and 8 Rh (2 at 2.83, 4 at 2.85 and 2 at 3.06 Å)", "Rh2": "5 Si (1 at 2.33, 2 at 2.41 and 2 at 2.72 Å) and 8 Rh at 2.78 to 3.06 Å", "Rh3": "5 Si (4 at 2.34 to 2.45 and 1 at 2.97 Å) and 7 Rh (2 at 2.82, 3 at 2.83 and 2 at 2.85 Å)", "Si1": "8 Rh (2 at 2.33, 4 at 2.39 and 2 at 2.67 Å) [cube]", "Si2": "9 Rh at 2.34 to 2.97 Å"}, "shortest_distances_of_other_pairs_Å": {"Si–Si": 3.3}, "lowest_mixture_of_other_formulas": [{"formula": "Rh3Si2", "space_group": "P-3m1", "share_of_atoms": 0.625, "formation_energy_eV_per_atom": -0.858, "structure_is_from": "the Materials Project"}, {"formula": "Rh2Si", "space_group": "Pnma", "share_of_atoms": 0.375, "formation_energy_eV_per_atom": -0.748, "structure_is_from": "the Materials Project"}], "energy_above_that_mixture_meV_per_atom": 42}, "measured": ["Measured: density 9.47 g/cm³ (Rh5Ge3 type).", "Measured: density 9.562 g/cm³ (X-ray)."], "notes_on_the_results": {"notes": ["The relaxed crystal is itself among the listed phases, one from the Materials Project, and the Materials Project or the COD lists a sample in its space group.", "No lower state came from starting with parallel or opposed spins."]}, "run_times": {"relaxation_and_ground_state": ["The learned potential PET-MAD, first guess at the structure, which DFT may not use (16 atoms): 9 s on 4 vCPUs (Intel Xeon).", "r²SCAN single point, 3 runs (16 atoms): from 11 s (180 k-points, light settings) to 19 s (48 k-points, spin-polarised) on 4 vCPUs (AMD EPYC), summing to 42 s.", "r²SCAN single point, 10 runs: from 9 s (16 atoms, 168 k-points, spin-polarised, light settings) to 21 s (32 atoms, 90 k-points, spin-polarised, light settings) on 16 vCPUs (AMD EPYC), summing to 2.1 min.", "r²SCAN relaxation (16 atoms, 180 k-points, 5 steps): 12 s on 16 vCPUs (AMD EPYC).", "r²SCAN single point with band energies (16 atoms, 210 k-points, bands at 210 k-points): 14 s on 16 vCPUs (AMD EPYC).", "Together these used 45 vCPU-minutes."]}}